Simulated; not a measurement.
{"material": "amorphous Si₅₉Y₃₀Sr₁₁ oxide", "family": "silicate glasses and oxynitrides", "design": {"base": "Si", "second": "Y", "second_percent": 30, "third": "Sr", "third_percent": 11, "fourth": null, "fourth_percent": 0, "nitrogen": 0}, "nominal_atomic_percent": {"O": 63.5, "Si": 21.53, "Sr": 4.01, "Y": 10.95}, "method": "One cell of this glass, which learned potentials quenched from the melt and DFT then relaxed. One cell's values scatter about the glass's. Springs kept the hot anions from pairing. So fast a quench leaves more disorder than a real glass has, and the composition may really crystallise or unmix. VASP then calculated the cells in r²SCAN+rVV10 at one k-point, without spin. A cell counts as relaxed if no force is over 0.15 eV/Å. A learned potential proposes how the ions follow a strain or a field, and directions in which it slides are pinned. That can leave one cell's modulus a fifth too high. The moduli are Voigt's averages, an upper bound. Neighbours are counted within 1.32 times the cation's usual distance to its three nearest anions, and their means are over the cations. The mean bond length averages each kind of bond's median. The formation energy is from the elements' crystals and molecules, whose runs had their own cutoff and k-meshes, with no correction. The electrons' responses are plain r²SCAN's. The spectrum is of independent electrons on a finer mesh, with the empty bands raised by HSE06's shift. Tauc's line is fitted where α is 30,000 to 200,000 per cm, and no gap is given where it ends well below the cells' lowest transitions. The index is at 633 nm, from ε∞ in a finite field, with that spectrum's dispersion.", "check_against_measurements": {"summary": "Against measurements on dense films and bulk glasses of oxides and oxynitrides, this method's mean error, and its root-mean-square error in a change, were: density 1% low and 5% (45 cases); Young's modulus 18% low and 21% (29 cases); index 1% high and 3% (34 cases); dielectric constant κ 3% low and 37% (76 cases); Tauc gap 13% low and 23% (31 cases, and 1 with no value). Over amorphous materials of all sorts, they were 1% high and 2% for 50 bond lengths, and 1% high and 13% for 53 coordination numbers. No formation energy or thermal conductivity was compared.", "properties": {"density": {"bar": "met", "least_change_taken_as_resolved": "12%"}, "Young's modulus": {"bar": "missed, with an error in a change of 21% (23% among films), against a bar of 11% and 64% for predicting no change", "least_change_taken_as_resolved": "26%"}, "refractive index": {"bar": "missed, with an error in a change of 4.1% among films, against a bar of 3.5% and 19% for predicting no change", "least_change_taken_as_resolved": "7%"}, "dielectric constant κ": {"bar": "missed, with an error in a change of 37% (45% among films), against a bar of 15% and 90% for predicting no change", "least_change_taken_as_resolved": "45%"}, "Tauc gap": {"bar": "missed, with an error in a change of 23%, against a bar of 9% and 39% for predicting no change", "least_change_taken_as_resolved": "26%"}, "mean bond length": {"bar": "missed, with an error in a change of 2.7% among films, against a bar of 2% and 22% for predicting no change", "least_change_taken_as_resolved": "4%"}, "mean coordination number": {"bar": "missed, with an error in a change of 13% (15% among films), against a bar of 10% and 69% for predicting no change", "least_change_taken_as_resolved": "17%"}}}, "atoms_in_the_cell": {"O": 66, "Si": 22, "Sr": 4, "Y": 12}, "density_g_per_cm3": 3.603, "youngs_modulus_gpa": 89.131, "mean_coordination": 5.158, "mean_bond_length_angstrom": 2.061, "formation_energy_ev_per_atom": -3.324, "bulk_modulus_gpa": 83.626, "shear_modulus_gpa": 33.701, "failures": [], "structure_from_the_learned_potential": {"cubic_cell_side_angstrom": 11.285, "positions_angstrom": {"O": [[10.689, 5.14, 5.856], [0.018, 2.51, 5.179], [9.596, 7.948, 4.237], [1.913, 1.676, 1.277], [2.071, 0.455, 7.046], [1.336, 8.192, 4.98], [7.974, 5.324, 5.542], [4.559, 7.139, 1.575], [5.86, 4.657, 0.931], [2.183, 8.389, 7.493], [3.22, 0.515, 3.788], [5.666, 4.112, 4.712], [6.566, 6.366, 3.694], [1.881, 4.152, 4.913], [1.998, 10.487, 9.42], [3.9, 8.346, 4.422], [5.077, 8.43, 7.596], [8.378, 10.232, 3.878], [8.903, 4.053, 7.77], [5.842, 0.067, 7.578], [8.999, 3.847, 3.463], [1.976, 8.676, 2.583], [0.736, 1.45, 9.17], [5.789, 1.315, 4.152], [6.304, 9.033, 5.337], [2.505, 6.287, 3.411], [0.32, 4.953, 2.958], [1.029, 3.814, 7.493], [0.306, 8.6, 0.051], [0.254, 5.982, 8.793], [8.15, 2.243, 1.483], [9.684, 6.099, 1.395], [1.863, 6.066, 6.461], [11.245, 11.159, 0.564], [9.372, 8.273, 8.974], [4.564, 1.773, 1.943], [4.272, 2.328, 6.023], [7.973, 8.111, 2.222], [4.284, 4.171, 8.927], [9.327, 1.036, 5.176], [6.141, 0.956, 10.064], [2.951, 10.105, 0.592], [10.432, 3.615, 1.13], [7.031, 2.327, 6.044], [2.822, 8.207, 10.094], [5.677, 6.406, 6.174], [5.318, 10.507, 2.676], [3.76, 5.704, 10.941], [11.254, 10.41, 7.982], [11.032, 7.761, 6.933], [10.412, 9.493, 2.301], [6.298, 6.929, 10.905], [10.561, 3.663, 9.695], [10.381, 1.682, 2.766], [3.781, 3.071, 0.034], [0.965, 5.719, 0.603], [7.795, 3.242, 10.021], [0.574, 0.176, 4.264], [8.852, 5.722, 9.678], [7.597, 7.802, 7.349], [9.082, 9.488, 0.036], [4.572, 10.203, 9.672], [7.139, 9.75, 9.274], [8.567, 10.19, 7.076], [2.801, 3.793, 2.516], [1.808, 4.034, 9.995]], "Si": [[3.211, 2.591, 1.482], [8.947, 4.138, 9.397], [1.876, 4.806, 3.397], [5.954, 10.901, 9.156], [0.583, 4.432, 8.984], [10.681, 1.287, 4.315], [1.273, 7.575, 6.475], [9.042, 9.006, 3.108], [9.379, 2.867, 2.244], [5.637, 2.57, 5.227], [3.418, 4.238, 10.242], [6.427, 5.507, 5.038], [5.26, 6.09, 0.515], [1.153, 0.147, 8.36], [10.512, 9.688, 0.651], [0.925, 4.752, 6.158], [4.712, 0.597, 3.119], [11.01, 5.178, 1.41], [2.495, 7.876, 3.868], [3.168, 9.804, 10.326], [8.217, 9.143, 8.228], [6.151, 7.965, 6.544]], "Sr": [[5.958, 2.56, 8.237], [3.842, 10.048, 6.473], [3.858, 6.682, 8.415], [10.542, 9.814, 5.681]], "Y": [[9.147, 3.341, 5.716], [9.419, 6.332, 7.513], [6.433, 2.612, 0.351], [2.18, 1.784, 5.4], [2.32, 7.434, 0.777], [8.767, 6.141, 3.442], [5.73, 8.413, 3.09], [1.599, 10.831, 2.187], [8.394, 7.43, 11.131], [0.202, 1.899, 11.122], [7.376, 11.183, 5.554], [0.454, 8.554, 9.092]]}}, "structure_relaxed_by_dft": {"cubic_cell_side_angstrom": 11.252, "positions_angstrom": {"O": [[10.629, 5.125, 5.813], [0.031, 2.508, 5.198], [9.575, 7.935, 4.231], [1.89, 1.713, 1.272], [2.031, 0.45, 7.038], [1.308, 8.203, 4.935], [7.94, 5.302, 5.578], [4.535, 7.104, 1.584], [5.845, 4.627, 0.948], [2.144, 8.379, 7.455], [3.217, 0.499, 3.783], [5.649, 4.091, 4.674], [6.586, 6.342, 3.682], [1.886, 4.131, 4.874], [1.916, 10.467, 9.414], [3.883, 8.312, 4.405], [5.024, 8.41, 7.58], [8.327, 10.207, 3.849], [8.854, 3.996, 7.797], [5.853, 0.095, 7.517], [8.971, 3.816, 3.488], [1.989, 8.665, 2.528], [0.611, 1.455, 9.101], [5.766, 1.297, 4.153], [6.273, 9.01, 5.323], [2.438, 6.285, 3.357], [0.316, 4.853, 2.921], [1.024, 3.833, 7.457], [0.273, 8.546, 0.064], [0.377, 6.032, 8.803], [8.055, 2.14, 1.606], [9.658, 6.061, 1.408], [1.837, 6.062, 6.379], [11.219, 11.131, 0.549], [9.326, 8.243, 8.95], [4.555, 1.749, 1.939], [4.26, 2.32, 6.024], [7.969, 8.077, 2.201], [4.406, 4.169, 8.894], [9.321, 1.01, 5.189], [6.147, 0.977, 10.016], [2.964, 10.198, 0.586], [10.311, 3.561, 1.111], [7.028, 2.329, 6.013], [2.818, 8.217, 10.093], [5.626, 6.387, 6.143], [5.331, 10.462, 2.657], [3.768, 5.673, 10.904], [11.17, 10.353, 7.95], [10.958, 7.723, 6.89], [10.382, 9.483, 2.297], [6.293, 6.904, 10.888], [10.598, 3.728, 9.696], [10.373, 1.661, 2.775], [3.825, 3.028, 0.012], [0.953, 5.604, 0.558], [7.886, 3.216, 10.123], [0.6, 0.168, 4.274], [8.853, 5.727, 9.647], [7.543, 7.772, 7.332], [9.035, 9.494, 0.03], [4.494, 10.256, 9.559], [7.08, 9.728, 9.246], [8.522, 10.15, 7.05], [2.853, 3.807, 2.483], [1.9, 3.99, 9.901]], "Si": [[3.22, 2.586, 1.459], [8.976, 4.135, 9.422], [1.881, 4.776, 3.357], [5.919, 10.901, 9.1], [0.652, 4.465, 8.964], [10.673, 1.277, 4.327], [1.237, 7.567, 6.426], [9.014, 8.987, 3.095], [9.316, 2.809, 2.273], [5.62, 2.56, 5.219], [3.495, 4.202, 10.185], [6.404, 5.485, 5.025], [5.248, 6.063, 0.526], [1.084, 0.143, 8.331], [10.471, 9.672, 0.647], [0.907, 4.734, 6.101], [4.706, 0.574, 3.109], [10.956, 5.1, 1.384], [2.474, 7.872, 3.831], [3.133, 9.827, 10.297], [8.167, 9.114, 8.212], [6.099, 7.941, 6.527]], "Sr": [[6.14, 2.635, 8.242], [3.812, 10.045, 6.463], [3.78, 6.668, 8.374], [10.492, 9.8, 5.668]], "Y": [[9.128, 3.304, 5.73], [9.338, 6.31, 7.464], [6.417, 2.572, 0.391], [2.194, 1.782, 5.406], [2.284, 7.355, 0.761], [8.79, 6.106, 3.466], [5.731, 8.375, 3.071], [1.584, 10.819, 2.185], [8.376, 7.413, 11.118], [0.186, 1.9, 11.078], [7.337, 11.153, 5.535], [0.425, 8.501, 9.068]]}}, "run_times": ["melt and quench on the learned potential PET-MAD-S 1.6 (with VASP's single points, to correct its pressure), 6 runs (96 to 104 atoms): 5,814 to 6,906 s each on 4 vCPUs (AMD EPYC).", "r²SCAN+rVV10 relaxation in VASP, 6 runs (96 to 104 atoms): 322 to 1,867 s each on 16 vCPUs (AMD EPYC, Intel Xeon).", "r²SCAN response to a field in VASP, 4 runs (96 to 104 atoms): 1,072 to 1,820 s each on 16 vCPUs (AMD EPYC, Intel Xeon).", "r²SCAN+rVV10 force constants in VASP, 4 runs (96 to 104 atoms): 803 to 1,236 s each on 16 vCPUs (AMD EPYC).", "r²SCAN+rVV10 elastic constants in VASP, 6 runs (96 to 104 atoms): 657 to 1,589 s each on 16 vCPUs (AMD EPYC, Intel Xeon).", "HSE06 levels in VASP, 4 runs (96 to 104 atoms): 234 to 418 s each on 16 vCPUs (AMD EPYC).", "r²SCAN optical spectrum in VASP, 4 runs (96 to 104 atoms): 538 to 1,116 s each on 16 vCPUs (AMD EPYC, Intel Xeon)."]}